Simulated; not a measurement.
{"formula": "HfRhGa5", "space_group": "P4/mmm", "property": "relaxed structure and formation energy", "method": {"name": "r²SCAN", "program": "dft", "known_error": "On alloys and other crystals with few anions or none in our tests, it missed measured formation enthalpies by 0.05 eV per atom and volumes by 1.5% on average. Its competing phases and elements may have used one too. Put on one zero, their energies agreed within 0.13 meV per atom in nine of ten, but about one magnetic run in fifty ended in another state."}, "notes": ["A learned potential took the relaxation's first steps, and DFT finished it. No distortion of lower symmetry was looked for, except any that an order of spins or orbitals brings, so the crystal may be unstable against one.", "The values with spin–orbit coupling rest on a further run, with no atom moved. All the others leave it out.", "The hull is built from a list of measured and predicted phases of these elements, in the same method. Most of those were relaxed by a learned potential and then loosely by DFT, which in a few left the potential's cell as it was.", "In our tests the cohesive energies of 22 transition metals missed by 0.4 eV per atom on average, and a compound carries its elements' errors in proportion.", "The states at the Fermi level are averaged over about 0.1 eV.", "A label such as Ga1 counts that element's sites, in the structure's order.", "The formation energy is relative to hcp Hf, fcc Rh and α-Ga.", "Our list of phases has no other structure of this formula, so none was compared."], "values": {"formation_energy_eV_per_atom": -0.485, "energy_above_hull_meV_per_atom": 0, "cohesive_energy_eV_per_atom": 4.2, "band_gap_eV": 0.0, "states_at_fermi_level_per_eV_per_atom": 0.3, "unenhanced_sommerfeld_coefficient_mJ_per_K2_per_mol_of_atoms": 0.72, "density_g_per_cm3": 8.97, "volume_Å3_per_atom": 16.67, "magnetic_order": "none", "formation_energy_with_spin_orbit_eV_per_atom": -0.483, "band_gap_with_spin_orbit_eV": 0.0, "states_at_fermi_level_with_spin_orbit_per_eV_per_atom": 0.3, "dimensions_of_bonding": 3, "is_polar": false, "nearest_neighbours_Å": {"Rh–Ga": 2.51, "Ga–Ga": 2.73, "Hf–Ga": 2.86}, "neighbours": {"Hf": "12 Ga (8 at 2.86 and 4 at 2.97 Å) and 2 Rh at 3.31 Å", "Rh": "8 Ga at 2.51 Å and 2 Hf at 3.31 Å", "Ga1": "8 Ga at 2.86 Å and 4 Hf at 2.97 Å [cuboctahedron]", "Ga2": "2 Rh at 2.51 Å, 7 Ga (1 at 2.73, 2 at 2.86 and 4 at 2.97 Å) and 2 Hf at 2.86 Å"}, "lowest_mixture_of_other_formulas": [{"formula": "HfGa3", "space_group": "I4/mmm", "share_of_atoms": 0.571, "formation_energy_eV_per_atom": -0.412, "structure_is_from": "the Materials Project"}, {"formula": "RhGa2", "space_group": "Pnma", "share_of_atoms": 0.429, "formation_energy_eV_per_atom": -0.578, "structure_is_from": "OQMD"}], "energy_above_that_mixture_meV_per_atom": -2}, "structure": {"cell": {"a": 4.2, "c": 6.614}, "sites": [["Hf", "1a", 0, 0, 0], ["Rh", "1b", 0, 0, 0.5], ["Ga", "1c", 0.5, 0.5, 0], ["Ga", "4i", 0, 0.5, 0.2933]], "relaxed_in": "r²SCAN", "before_relaxation": {"source": "a calculated one, made by putting other elements into a structure from the Materials Project or the Crystallography Open Database and relaxing it with the learned potential PET-OMat", "space_group": "P4/mmm", "cell": {"a": 4.266, "c": 6.623}, "sites": [["Hf", "1a", 0, 0, 0], ["Rh", "1b", 0, 0, 0.5], ["Ga", "1c", 0.5, 0.5, 0], ["Ga", "4i", 0, 0.5, 0.2923]]}}, "notes_on_the_results": {"notes": ["The relaxed crystal is itself among the listed phases, one built by analogy with a form of HfCoGa₅.", "No lower state came from starting with parallel or opposed spins."]}, "run_times": {"relaxation_and_ground_state": ["The learned potential PET-MAD, first guess at the structure, which DFT may not use (7 atoms): 11 s on 4 vCPUs (Intel Xeon).", "r²SCAN single point, 10 runs: from 8 s (7 atoms, 72 k-points, spin-polarised) to 35 s (14 atoms, 144 k-points, spin-polarised, light settings) on 4 vCPUs (AMD EPYC), summing to 2.8 min.", "r²SCAN relaxation (7 atoms, 384 k-points, 5 steps): 16 s on 4 vCPUs (AMD EPYC).", "r²SCAN single point with band energies (7 atoms, 384 k-points, bands at 186 k-points): 17 s on 4 vCPUs (AMD EPYC).", "r²SCAN single point with density of states (7 atoms, 245 k-points, 1,960-point k-mesh for the density of states): 17 s on 4 vCPUs (AMD EPYC).", "r²SCAN+SOC single point with density of states (7 atoms, 245 k-points, 1,960-point k-mesh for the density of states): 20 s on 16 vCPUs (AMD EPYC).", "Together these used 21 vCPU-minutes."]}}